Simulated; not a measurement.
{"formula": "Hg3BeTe4", "space_group": "P-43m", "property": "shifts of the vibrations at Γ with pressure", "method": {"name": "harmonic modes at Γ, from force constants by displacements in r²SCAN+rVV10, in cells with 2% less and more volume, with the shape and atoms relaxed", "program": "The DFT code, with our own scripts for the modes and their slopes", "known_error": "In our tests on 14 insulators without moments, half of 62 measured slopes, all under 10 cm⁻¹ per GPa, were met within 0.4, and nine in ten within 1.1."}, "notes": ["A Grüneisen parameter is −d ln ν/d ln V, and a slope is that times the frequency over the bulk modulus, both at zero pressure and 0 K.", "Under 50 cm⁻¹ neither a Grüneisen parameter nor a slope counts as a value, since a small error in the forces can change them much.", "In our tests, two codes' Grüneisen parameters differed by up to 0.15 for lines above 170 cm⁻¹, and mostly by up to 0.4 for those from 90 to 150, and none under 90 was compared. For a line near 90 cm⁻¹ that pressure softens fast, they were −5.9 and −4.4.", "Polar modes are taken at their transverse frequencies.", "The values leave out spin–orbit coupling.", "The remaining notes are on the crystal's structure and ground state.", "The ground state's two gaps alone don't show whether spin–orbit coupling has inverted the bands.", "Without spin–orbit coupling, a narrow gap in r²SCAN+rVV10 of a compound of Sb, Te, Hg or Tl can be too wide as well as too narrow.", "With spin–orbit coupling a gap in r²SCAN+rVV10 is usually too narrow, unless the bands are inverted, so it needn't be nearer the real one than the gap without."], "caution": "Some of these results are doubtful; see the notes after them.", "structure": {"cell": {"a": 6.295}, "sites": [["Hg", "3c", 0, 0.5, 0.5], ["Be", "1a", 0, 0, 0], ["Te", "4e", 0.227, 0.227, 0.227]], "relaxed_in": "r²SCAN+rVV10", "starting_structure": "a calculated one, made by putting other elements into a structure from the Materials Project or the Crystallography Open Database and relaxing it with the learned potential PET-OMat"}, "values": {"highest_mode_slope_cm-1_per_GPa": 16.0, "highest_mode_gruneisen_parameter": 1.89, "least_gruneisen_parameter_of_modes_from_50_cm-1": 1.5, "modes": [{"frequency_cm-1": 15, "symmetry": "T1", "allowed_in": "neither Raman nor infrared", "gruneisen_parameter": null, "slope_cm-1_per_GPa": null, "kinetic_energy_and_motion": "Hg 75%, Te 25%"}, {"frequency_cm-1": 35, "symmetry": "T2", "allowed_in": "Raman and infrared", "gruneisen_parameter": null, "slope_cm-1_per_GPa": null, "kinetic_energy_and_motion": "Hg 66%, Te 31%"}, {"frequency_cm-1": 107, "symmetry": "T2", "allowed_in": "Raman and infrared", "gruneisen_parameter": 1.9, "slope_cm-1_per_GPa": 4.4, "kinetic_energy_and_motion": "Hg 60%, Te 39%; stretches Hg–Te"}, {"frequency_cm-1": 124, "symmetry": "T2", "allowed_in": "Raman and infrared", "gruneisen_parameter": 1.6, "slope_cm-1_per_GPa": 4.3, "kinetic_energy_and_motion": "Te 80%, Hg 19%; bends BeTe₄ groups"}, {"frequency_cm-1": 133, "symmetry": "A1", "allowed_in": "Raman", "gruneisen_parameter": 1.6, "slope_cm-1_per_GPa": 4.4, "kinetic_energy_and_motion": "Te 100%; stretches Be–Te symmetrically"}, {"frequency_cm-1": 138, "symmetry": "E", "allowed_in": "Raman", "gruneisen_parameter": 1.5, "slope_cm-1_per_GPa": 4.3, "kinetic_energy_and_motion": "Te 100%; bends BeTe₄ groups"}, {"frequency_cm-1": 141, "symmetry": "T1", "allowed_in": "neither Raman nor infrared", "gruneisen_parameter": 1.8, "slope_cm-1_per_GPa": 5.5, "kinetic_energy_and_motion": "Te 75%, Hg 25%; turns BeTe₄ groups"}, {"frequency_cm-1": 398, "symmetry": "T2", "allowed_in": "Raman and infrared", "gruneisen_parameter": 1.89, "slope_cm-1_per_GPa": 16.0, "kinetic_energy_and_motion": "Be 96%; stretches Be–Te antisymmetrically"}], "bulk_modulus_GPa": 47}, "ground_state": {"method": "r²SCAN+rVV10", "program": "dft", "energy_above_hull_meV_per_atom": 28, "magnetic_order": "none"}, "notes_on_the_results": {"notes": ["The lowest frequency is too near zero to tell whether the crystal would distort, since for such a vibration a real one under 20 cm⁻¹ can't be told from an imaginary one.", "A separate calculation of its harmonic spectrum, by frozen waves, found no imaginary mode at its own wavevectors."]}, "run_times": {"this_property": ["r²SCAN+rVV10 relaxation in a fixed cell, 3 runs (8 atoms, 256 k-points): from 8 s (1 step) to 11 s (3 steps) on 16 vCPUs (AMD EPYC), summing to 28 s.", "r²SCAN+rVV10 finite-difference Γ-point phonons with their ground state, 4 runs (8 atoms): from 53 s (256 k-points) to 3.5 min (686 k-points) on 16 vCPUs, summing to 9.4 min.", "Together these used 2.6 vCPU-hours."]}}